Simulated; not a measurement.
{"formula": "Y4Ti3GeO14", "space_group": "R-3m", "property": "point defect", "of": {"defect": "V on Ti's site"}, "method": {"name": "r²SCAN supercell at one k-point, searched from several starting structures in PBEsol, relaxed in VASP, given its energies by single points in our DFT code, corrected for its size, and set against HSE06's band edges", "program": "VASP 6.6.1 for the supercells' structures, with our DFT code for their energies, our DFT code for the band edges and the permittivity, and pydefect 0.10.1 for the correction", "known_error": "Twenty-nine levels of Ti to Cu, nearly all in tetrahedral semiconductors, were 0.2 eV from measured ones on average, but both in gaps of over 3.5 eV were 0.8 too high; formation energies were 0.5 eV off for Schottky and Frenkel pairs, nearly all in halides, and a like calculation of neutral oxygen vacancies was 0.8 eV off. All those tests but the oxygen vacancies' had VASP's energies for the supercells, and not our DFT code's. The cells weren't relaxed again in our DFT code, which would usually change the energies only slightly. A capture's relaxation and emission peak are more sensitive to that."}, "notes": ["Charges from +1 to −3 were calculated, in a supercell of 88 atoms whose images lie 10.1 Å apart. There, at one mean-value k-point, away from Γ, VASP relaxed 23 defect structures with PBEsol, and then, with r²SCAN, the best at each charge that the defect held. A relaxation stops, often at its first step in the second functional, once it is predicted to gain under 4 meV more in the first or 8 meV in the second, and that gain is counted. One that runs out of steps may have up to 50 meV left. The size correction (after Kumagai and Oba) uses a static permittivity of 42 to 103 by axis.", "Where V has a partly filled d or f shell, its levels are less sure, since r²SCAN misplaces such a shell.", "Only the nearest neighbours are listed, so longer bonds may be left out. In such a compound of Ti, HSE06's gap may be too wide as well as too narrow, and the levels' depths err with it. The edges' error also passes into the formation energies of charged states, and of those with a shallow or localised carrier.", "The remaining notes are on the crystal's structure and ground state.", "In a wide-gap oxide of Ti, V, Nb, Ta, Mo or W, the gap in r²SCAN is typically 0 to 15% below the measured edge of absorption, by our tests."], "caution": "Some of these results are doubtful; see the notes after them.", "structure": {"cell": {"a": 7.116, "c": 17.373}, "sites": [["Y", "3a", 0, 0, 0], ["Y", "9d", 0.5, 0, 0.5], ["Ti", "9e", 0.5, 0, 0], ["Ge", "3b", 0, 0, 0.5], ["O", "6c", 0, 0, 0.1255], ["O", "18h", 0.132, 0.868, 0.4435], ["O", "18h", 0.1362, 0.8638, 0.6949]], "relaxed_in": "r²SCAN", "starting_structure": "a guess, made by putting other elements into another crystal's structure, and relaxing or resizing it with learned potentials"}, "values": {"host_band_gap_eV": 4.49, "stable_charges": [1, 0, -1], "transition_levels": [{"charges": "+1/0", "above_valence_band_eV": 2.4, "below_conduction_band_eV": 2.09}, {"charges": "0/-1", "above_valence_band_eV": 3.18, "below_conduction_band_eV": 1.31}], "formation_energy_with_fermi_level_at_valence_band_top_eV": {"+1": -2.0, "0": 0.4, "-1": 3.58}, "formation_energy_with_fermi_level_in_mid_gap_eV": 0.25, "growth_for_these_energies": {"favours_the_defect": "most", "chemical_potentials_from_elements_at_0_K_eV": {"V": -2.6, "Ti": -4.41}, "in_equilibrium_with": ["the phases into which the crystal would decompose, in its place", "elemental Ge", "solid Y₂Ge₂O₇ from the Materials Project", "solid Y₂Ti₂O₇ (structure by analogy)", "solid Y₂TiO₅ from the Materials Project", "solid YVO₄ from the Materials Project"]}, "unpaired_electrons": {"+1": 0, "0": 1, "-1": 2}, "capture_of_a_carrier": {"charge_before": 0, "captures": "hole", "zero_phonon_line_eV": 2.4, "relaxation_energy_eV": 0.84, "mean_phonon_energy_meV": 74, "huang_rhys_factor": 11.3, "classical_barrier_to_nonradiative_capture_eV": 0.73, "emission_peak_if_radiative_eV": 1.57, "emission_width_at_300_K_eV": 0.62}}, "ground_state": {"method": "r²SCAN", "program": "our DFT code", "energy_above_hull_meV_per_atom": 6, "magnetic_order": "none"}, "notes_on_the_results": {"notes": ["Aligned by the mean electrostatic potential, HSE06's valence-band top lies 0.73 eV below r²SCAN's, and its conduction-band bottom 0.54 eV above r²SCAN's, whose gap is 3.22 eV with the supercell's settings. Unless it is said below, a deep level stays put while those edges move, so its depth changes by that edge's shift.", "The formation energies and levels are from single points in our DFT code with r²SCAN, at the same k-point, on the structures that VASP relaxed: the perfect cell's and the defect's at charges of +1, 0 and −1. The elements' energies are our DFT code's too, as the chemical potentials are. The structures, the spins, the orbitals that decide which states count and the relaxation that follows a capture are VASP's. So are r²SCAN's own gap and band edges above, and the energy by which the perfect crystal traps a carrier, which therefore compares only roughly with the energies here.", "At a charge of +1, it has 6 O at 1.84 to 1.92 Å, where Ti had 6 O at 1.96 Å. At a charge of 0, with one unpaired electron and 92% of the atoms' spin on one V, it has 6 O at 1.91 to 1.96 Å, where Ti had 6 O at 1.96 Å. At a charge of −1, with two unpaired electrons and 92% of the atoms' spin on one V, it has 6 O at 1.98 to 2.02 Å, where Ti had 6 O at 1.96 Å.", "These energies put the crystal 6 meV per atom above its competing phases of other formulas, which is within the functional's error, so it is taken as level with them, which narrows the chemical potentials' range or fixes them.", "At a charge of 0 the defect can capture a hole from the valence-band top, which frees 2.40 eV. The atoms then move, by 1.5 amu^½ Å in mass-weighted distance, and give 0.84 eV to phonons, so the emission peaks at 1.57 eV. Of that relaxation, 0.34 eV is the correction for the cell's size, mostly for the ions' polarisation beyond it. The motion and its forces are only those within the cell. By the forces that set off that motion, the phonons' mean energy is 74 meV, and so the Huang–Rhys factor is 11. That makes the band 0.59 eV wide at half its height in the cold, and 0.62 eV at 300 K. The two states' parabolas cross 0.73 eV up, which is the classical barrier to capture without light. Any error in HSE06's gap passes into these energies. Stiff modes rule the phonons' mean energy, so the Huang–Rhys factor is a lower bound. This isn't the light of a transition within V's own d or f shells, which wasn't calculated. The hole is taken from its band's edge, though by this method it first traps itself in this crystal, by 0.52 eV, which would lower the zero-phonon line by as much. In our tests in GaN, this method's emission peaks were 0.15 to 0.9 eV too low.", "O₂ is taken as no richer than at 1000 K and 1 bar, and all else is at 0 K. With the Fermi level less than 2.00 eV above the valence-band top, or less than 0.91 eV below the conduction-band bottom, its energy is below zero, so it would form until it had pushed the Fermi level back."]}, "run_times": {"this_property": ["Our DFT code, r²SCAN single point (22 atoms, 50 k-points): 5 s on 4 vCPUs (AMD EPYC).", "Our DFT code, HSE06 single point with band energies (22 atoms, 3×3×3 k-mesh, bands at 2 k-points): 47 s on 16 vCPUs (AMD EPYC).", "Our DFT code, r²SCAN single point with band energies (22 atoms, 4×4×4 k-mesh, bands at 4 k-points): 7 s on 4 vCPUs (AMD EPYC).", "Our DFT code, r²SCAN DFPT Γ-point phonons, permittivity and Born charges with their ground state (22 atoms, 50 k-points, further k-points of its own for the field's response): 40 s on 16 vCPUs (AMD EPYC).", "pydefect, finite-size charge corrections, 24 runs: 2 to 3 s each on 4 vCPUs, summing to 55 s.", "Our DFT code, r²SCAN single point, 4 runs (88 atoms, 1 k-point): from 17 s to 2.7 min (spin-polarised, charged cell) on 4 vCPUs (Intel Xeon), summing to 5.7 min.", "Its runs, timed or not, include those on the perfect crystal, and any on an element, but not those behind its hull of competing phases."]}}